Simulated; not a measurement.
{"formula": "La5YIn3", "space_group": "P6_3/mcm", "property": "relaxed structure and formation energy", "method": {"name": "r²SCAN", "program": "dft", "known_error": "On alloys and other crystals with few anions or none in our tests, it missed measured formation enthalpies by 0.05 eV per atom and volumes by 1.5% on average. Its competing phases and elements may have used any of our builds. Put on one zero, their energies agreed within 0.13 meV per atom in nine of ten, but about one magnetic run in fifty ended in another state."}, "notes": ["A learned potential took the relaxation's first steps, and DFT finished it. No distortion of lower symmetry was looked for, except any that an order of spins or orbitals brings, so the crystal may be unstable against one.", "The hull is built from a list of measured and predicted phases of these elements, in the same method. Most of those were relaxed by a learned potential and then loosely by DFT, which in a few left the potential's cell as it was.", "In our tests the cohesive energies of 22 transition metals missed by 0.4 eV per atom on average, and a compound carries its elements' errors in proportion.", "The states at the Fermi level are averaged over about 0.1 eV.", "A label such as La1 counts that element's sites, in the structure's order.", "The formation energy is relative to double hcp La, hcp Y (ferromagnetic in r²SCAN, unlike the real metal; the moments lower that metal by about 40 meV per Y atom) and tetragonal In.", "Our list of phases has no other structure of this formula, so none was compared.", "r²SCAN can give a metal moments that are too large, or that the real one lacks, and can choose the wrong order."], "values": {"formation_energy_eV_per_atom": -0.48, "energy_above_hull_meV_per_atom": 18, "cohesive_energy_eV_per_atom": 3.92, "band_gap_eV": 0.0, "states_at_fermi_level_per_eV_per_atom": 1.02, "unenhanced_sommerfeld_coefficient_mJ_per_K2_per_mol_of_atoms": 2.41, "density_g_per_cm3": 6.45, "volume_Å3_per_atom": 32.28, "magnetic_order": "ferromagnetic", "kind_of_order_is_decided_in_this_method": true, "net_moment_μB_per_formula_unit": 2.16, "dimensions_of_bonding": 3, "is_polar": false, "nearest_neighbours_Å": {"La–In": 3.22, "La–La": 3.55, "Y–Y": 3.55}, "neighbours": {"La1": "8 La (2 at 3.55 and 6 at 3.66 Å) and 6 In at 3.76 Å", "La2": "5 In (2 at 3.22, 1 at 3.30 and 2 at 3.55 Å), 4 La at 3.66 Å and 2 Y at 3.76 Å", "Y": "2 Y at 3.55 Å, 6 In at 3.58 Å and 6 La at 3.76 Å", "In": "9 La at 3.22 to 3.76 Å and 2 Y at 3.58 Å"}, "lowest_mixture_of_other_formulas": [{"formula": "La5In3", "space_group": "I4/mcm", "share_of_atoms": 0.444, "formation_energy_eV_per_atom": -0.547, "structure_is_by_analogy": true}, {"formula": "La3In", "space_group": "P6_3/mmc", "share_of_atoms": 0.37, "formation_energy_eV_per_atom": -0.392, "structure_is_by_analogy": true}, {"formula": "Y3In2", "space_group": "I4/mcm", "share_of_atoms": 0.185, "formation_energy_eV_per_atom": -0.592, "structure_is_by_analogy": true}], "energy_above_that_mixture_meV_per_atom": 18}, "structure": {"cell": {"a": 9.725, "c": 7.094}, "sites": [["La", "4d", "1/3", "2/3", 0], ["La", "6g", 0.3414, 0, 0.25], ["Y", "2b", 0, 0, 0], ["In", "6g", 0.6808, 0, 0.25]], "relaxed_in": "r²SCAN", "before_relaxation": {"source": "a calculated one from the Alexandria database", "space_group": "P6_3/mcm", "cell": {"a": 9.694, "c": 7.057}, "sites": [["La", "4d", "1/3", "2/3", 0], ["La", "6g", 0.3432, 0, 0.25], ["Y", "2b", 0, 0, 0], ["In", "6g", 0.6817, 0, 0.25]]}}, "notes_on_the_results": {"notes": ["The La₃In in the mixture lies 6 meV per atom below a measured form, which is in space group Pm-3m (COD 1538828)."]}, "run_times": {"relaxation_and_ground_state": ["The learned potential PET-MAD, first guess at the structure, which DFT may not use (18 atoms): 14 s on 4 vCPUs (AMD EPYC).", "r²SCAN single point, 2 runs (18 atoms): 14 s (80 k-points, light settings) and 59 s (36 k-points, spin-polarised) on 4 vCPUs (AMD EPYC).", "r²SCAN single point, 50 runs (18 atoms, spin-polarised): from 17 s to 2.5 min (both of those: 80 k-points, light settings) on 16 vCPUs, summing to 50 min.", "r²SCAN relaxation (18 atoms, 96 k-points, spin-polarised, 5 steps): 46 s on 16 vCPUs (AMD EPYC).", "r²SCAN single point, 3 runs (18 atoms, 80 k-points, spin-polarised, light settings): 96 s to 8.1 min each on 16 vCPUs (AMD EPYC), summing to 15 min.", "r²SCAN single point with band energies (18 atoms, 175 k-points, bands at 68 k-points, spin-polarised): 63 s on 16 vCPUs (AMD EPYC).", "Together these used 18 vCPU-hours."]}}